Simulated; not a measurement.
{"formula": "Cu7Ag", "space_group": "C2/m", "property": "relaxed structure and formation energy", "method": {"name": "r²SCAN", "program": "dft", "known_error": "On alloys and other crystals with few anions or none in our tests, it missed measured formation enthalpies by 0.05 eV per atom and volumes by 1.5% on average. Its competing phases and elements may have used one too. Put on one zero, their energies agreed within 0.13 meV per atom in nine of ten, but about one magnetic run in fifty ended in another state."}, "notes": ["A learned potential took the relaxation's first steps, and DFT finished it. No distortion of lower symmetry was looked for, except any that an order of spins or orbitals brings, so the crystal may be unstable against one.", "The hull is built from a list of measured and predicted phases of these elements, in the same method. Most of those were relaxed by a learned potential and then loosely by DFT, which in a few left the potential's cell as it was.", "In our tests the cohesive energies of 22 transition metals missed by 0.4 eV per atom on average, and a compound carries its elements' errors in proportion.", "The states at the Fermi level are averaged over about 0.1 eV.", "A label such as Cu1 counts that element's sites, in the structure's order.", "The formation energy is relative to fcc Cu and fcc Ag."], "values": {"formation_energy_eV_per_atom": 0.058, "energy_above_hull_meV_per_atom": 58, "cohesive_energy_eV_per_atom": 3.71, "band_gap_eV": 0.0, "states_at_fermi_level_per_eV_per_atom": 0.28, "unenhanced_sommerfeld_coefficient_mJ_per_K2_per_mol_of_atoms": 0.67, "density_g_per_cm3": 9.39, "volume_Å3_per_atom": 12.22, "magnetic_order": "none", "dimensions_of_bonding": 3, "is_polar": false, "nearest_neighbours_Å": {"Cu–Cu": 2.49, "Ag–Ag": 2.62}, "neighbours": {"Cu1": "12 Cu at 2.50 to 2.62 Å [cuboctahedron]", "Cu2": "10 Cu at 2.49 to 2.79 Å and 2 Ag at 2.67 Å [cuboctahedron]", "Cu3": "10 Cu at 2.49 to 2.79 Å and 2 Ag at 2.65 Å [cuboctahedron]", "Cu4": "11 Cu at 2.49 to 2.62 Å and 1 Ag at 2.65 Å [cuboctahedron]", "Ag": "2 Ag at 2.62 Å and 10 Cu (6 at 2.65 and 4 at 2.67 Å) [cuboctahedron]"}, "lowest_mixture_of_other_formulas": [{"formula": "Cu", "share_of_atoms": 0.875}, {"formula": "Ag", "share_of_atoms": 0.125}], "energy_above_that_mixture_meV_per_atom": 58}, "structure": {"cell": {"a": 10.991, "b": 2.618, "c": 8.626, "beta": 128.06}, "sites": [["Cu", "2a", 0, 0, 0], ["Cu", "4i", 0.131, 0, 0.3676], ["Cu", "4i", 0.2587, 0, 0.7651], ["Cu", "4i", 0.3751, 0, 0.1208], ["Ag", "2d", 0, 0.5, 0.5]], "relaxed_in": "r²SCAN", "before_relaxation": {"source": "a calculated one from the Open Quantum Materials Database", "space_group": "C2/m", "cell": {"a": 11.215, "b": 2.622, "c": 8.695, "beta": 128.17}, "sites": [["Cu", "2a", 0, 0, 0], ["Cu", "4i", 0.1304, 0, 0.368], ["Cu", "4i", 0.2585, 0, 0.7642], ["Cu", "4i", 0.3748, 0, 0.1208], ["Ag", "2d", 0, 0.5, 0.5]]}}, "notes_on_the_results": {"notes": ["Another structure of this formula, one from OQMD in space group Pmmm, lies 7 meV per atom below the crystal. That structure has a formation energy of 0.051 eV per atom and 12.2 Å³ per atom, and is listed with 8 atoms in its primitive cell. On its own mesh of k-points, that structure's gap is zero in r²SCAN.", "No lower state came from starting with parallel spins."]}, "run_times": {"relaxation_and_ground_state": ["The learned potential PET-MAD, first guess at the structure, which DFT may not use (8 atoms): 16 s on 4 vCPUs (AMD EPYC).", "r²SCAN single point, 4 runs (8 atoms): from 7 s (96 k-points, spin-polarised) to 12 s (320 k-points, spin-polarised, light settings) on 4 vCPUs (AMD EPYC), summing to 37 s.", "r²SCAN single point (8 atoms, 960 k-points): 11 s on 16 vCPUs (AMD EPYC).", "r²SCAN relaxation, 2 runs (8 atoms): 17 s (450 k-points, 9 steps) and 24 s (960 k-points, 6 steps) on 16 vCPUs (AMD EPYC).", "r²SCAN single point with band energies (8 atoms, 450 k-points, bands at 594 k-points): 18 s on 16 vCPUs (AMD EPYC).", "Together these used 22 vCPU-minutes."]}}